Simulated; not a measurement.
{"material": "amorphous SiO₂/largely crystalline HfO₂ with an oxide layer of 75% Dy and 25% Lu", "family": "dipole layers between amorphous silica and largely crystalline hafnia", "design": {"dopant": "Dy", "codopant": "Lu", "share": 25}, "added_cations_1e14_per_cm2": {"Dy": 5.44, "Lu": 1.81}, "method": "Learned potentials made this structure. NEP89 quenched the two films, and PET-MAD relaxed them, and then, with every mass set to 25 u, melted the middle of the stack at 5000 K, held it at 3200 K for 4.5 ps, cooled it to 1400 K in 9 ps and then to 100 K, and relaxed it. r²SCAN in our DFT code at 500 eV (PAW, Γ point, dipole correction) then relaxed it for up to 12 steps, towards 0.12 eV/Å. Atoms tagged 0 stayed where the potentials put them, and those tagged 2 moved as one body. The undoped stacks' and crystalline oxides' values were calculated beforehand in our DFT code, with the same PAW files. A threshold shift is the vacuum step of a blank, which is the same stack with a layer of HfO₂, less this stack's. The learned potential is poor for open 4f shells, so it melted Y in place of Dy, and only the DFT relaxation tells the two apart. There Dy is trivalent, with its 4f electrons held in the core, so their levels are left out of the gap.", "check_against_measurements": "This method missed its check: for six elements, differences between mean shifts were 0.32 V off, where 0.25 was allowed and predicting no change gives 0.44. That supports a large change's direction, and not its size. The other quantities are unchecked. Measured with Dy alone, in other stacks: about −0.25 V from a 1 nm cap, of which an unknown share reached the interface (Van Elshocht et al., Journal of Vacuum Science and Technology B 27, 209, 2009). No measured shift was compared for Lu.", "limits": "There is no silicon channel, gate metal or fixed charge, and the layer was put at the interface by hand. The potentials have no explicit long-range electrostatics. PET-MAD's energies favour large dipoles more than r²SCAN's do, so it probably exaggerates differences between layers. The slab's free faces can set its gap. The melt's height is fixed by an assumed volume for each oxide, which the added thickness mostly repeats.", "note": "This is one small glass. Its step scatters from glass to glass by 0.6 to 1.2 V, depending on the layer, so only the mean of many is a prediction. A state's shares are as our DFT code divides it among the atoms, and another division would give other shares.", "caution": "Some of these results are doubtful; see the notes after them.", "zero_of_the_shifts": "The blank only adds HfO₂ to HfO₂, which should shift nothing, yet its vacuum step lies 0.26 ± 0.05 V from that of the stack with no layer, for an unknown cause. So the zero of these shifts is unsure by about that much, and those from the blank were mostly more negative than the measured ones.", "threshold_shift_of_all_cells_V": {"mean": -0.38, "standard_error": 0.07, "cells": 128, "mean_from_the_stack_with_no_layer": -0.116}, "r2SCAN": {"vacuum_step_hafnia_less_silica_eV": -0.968, "slab_gap_eV": 4.246, "highest_filled_state_shares": {"O": 0.9, "Si": 0.02, "Hf": 0.01, "Dy": 0.03, "Lu": 0.05}, "lowest_empty_state_shares": {"O": 0.41, "Si": 0.0, "Hf": 0.58, "Dy": 0.01, "Lu": 0.0}, "threshold_shift_V": -0.323, "largest_force_left_eV_per_angstrom": 0.598, "dopants": {"Dy": {"effective_coordination_number": 5.75, "oxygen_bond_angstrom": 2.297, "share_of_its_oxygens_on_Si": 0.48, "share_of_its_oxygens_on_Hf": 0.55}, "Lu": {"effective_coordination_number": 5.49, "oxygen_bond_angstrom": 2.209, "share_of_its_oxygens_on_Si": 0.64, "share_of_its_oxygens_on_Hf": 0.18}}, "Si_O_Si_bridges": 41, "oxygens_on_one_Si": 14, "O_O_bonds": 0}, "structure_from_the_learned_potentials": {"cell_angstrom": [10.5, 10.5, 29.0], "elements": "O Si O Si O O O Si Si Si Si O O O O O O O Si O O O O O O O O Si Si O O O Si Si Si Si O O O O O Si O Si Si O O Si O O O Si Si Si O O Si O O O O O O O O O O Si Si O O Si O O O Hf Hf O O O O Hf Hf O O Hf O O O Hf Hf O Hf O O O O O O Hf Hf Hf O Hf Hf O O O O O O O O O Hf Hf Hf O O O O Hf Hf O O O Hf O O Hf O Hf Hf O Hf O O O O Hf O O O O Dy O O Dy O O Dy Dy O O O O Lu O O Dy O Lu O Dy", "tags": "00011100100010000111001100100010110000110000111000011111110011111011111012211122112222122111112111222211121111111112222122222211112121212212222211111111111111111111", "positions_angstrom": [[5.39, 8.342, 5.708], [2.246, 3.444, 5.792], [2.34, 6.485, 7.776], [0.742, 8.976, 11.032], [9.019, 5.368, 10.534], [6.256, 1.293, 12.231], [1.194, 2.421, 5.074], [0.856, 8.887, 6.29], [7.724, 4.626, 9.951], [4.861, 2.137, 6.406], [2.404, 6.354, 6.147], [0.125, 1.775, 7.399], [9.87, 9.358, 10.18], [1.341, 10.381, 5.853], [5.27, 7.155, 8.023], [6.27, 3.005, 6.418], [5.158, 4.375, 8.267], [4.572, 6.151, 11.853], [1.91, 1.417, 11.236], [10.255, 7.925, 15.179], [3.773, 2.955, 5.499], [7.704, 4.504, 8.302], [0.006, 0.082, 15.174], [4.917, 3.572, 12.573], [3.962, 6.274, 5.778], [1.108, 8.76, 7.888], [1.959, 8.241, 10.174], [6.443, 4.4, 7.271], [5.823, 9.786, 6.322], [7.312, 9.922, 5.733], [7.736, 0.463, 10.236], [1.628, 7.661, 5.552], [4.779, 1.97, 12.702], [6.906, 1.752, 10.748], [0.986, 2.712, 8.379], [5.941, 8.342, 8.879], [6.418, 5.698, 6.279], [5.719, 9.681, 7.95], [1.46, 10.368, 11.473], [0.337, 8.093, 12.316], [4.353, 1.982, 7.957], [0.433, 1.247, 5.896], [5.031, 0.62, 5.848], [8.786, 10.09, 6.285], [3.46, 8.961, 15.558], [5.263, 8.099, 10.314], [5.635, 5.79, 18.261], [1.553, 7.498, 8.789], [9.752, 8.802, 6.022], [9.444, 0.815, 5.434], [1.853, 4.984, 5.457], [3.904, 4.676, 11.877], [0.084, 5.137, 10.099], [5.877, 6.868, 11.225], [1.105, 2.103, 12.458], [3.484, 1.424, 11.833], [9.448, 9.381, 15.342], [3.695, 3.958, 10.344], [0.121, 3.906, 9.026], [8.699, 10.322, 7.901], [7.55, 8.433, 9.232], [6.511, 5.601, 10.386], [5.568, 2.187, 9.992], [0.362, 6.523, 9.291], [1.678, 1.894, 9.685], [2.088, 3.343, 7.391], [0.937, 4.776, 11.356], [8.499, 9.759, 9.4], [4.566, 3.148, 9.156], [7.758, 3.134, 10.678], [5.961, 9.032, 18.212], [5.295, 6.881, 6.422], [7.788, 6.184, 17.226], [7.786, 0.542, 23.922], [7.458, 9.292, 22.108], [4.311, 5.634, 19.748], [4.83, 9.246, 19.846], [5.99, 7.53, 20.33], [10.227, 0.547, 23.871], [4.929, 9.298, 21.912], [2.768, 7.718, 16.356], [2.469, 3.949, 16.615], [1.095, 4.042, 22.397], [2.535, 4.04, 23.924], [4.976, 7.546, 23.87], [8.932, 5.792, 23.497], [9.269, 0.773, 19.172], [7.786, 4.042, 23.926], [2.208, 2.292, 22.109], [10.457, 2.356, 19.634], [7.236, 7.45, 18.713], [1.231, 2.366, 18.042], [7.262, 4.324, 18.469], [1.047, 0.64, 20.258], [2.536, 0.541, 23.923], [6.851, 3.923, 16.399], [9.179, 3.746, 18.782], [6.098, 0.468, 20.244], [7.458, 2.293, 22.11], [3.68, 5.791, 23.498], [3.681, 9.29, 23.497], [6.345, 4.043, 22.398], [2.65, 9.054, 14.138], [10.106, 5.672, 19.766], [10.335, 9.499, 19.755], [2.208, 9.292, 22.109], [2.803, 5.488, 18.207], [8.159, 5.902, 19.697], [8.386, 9.325, 14.051], [0.774, 4.123, 20.316], [0.695, 7.509, 20.169], [6.188, 3.997, 20.219], [3.67, 0.429, 19.446], [0.147, 6.342, 17.937], [4.875, 2.272, 19.742], [1.095, 0.542, 22.398], [8.932, 2.292, 23.499], [10.227, 4.047, 23.868], [10.181, 2.299, 21.913], [8.578, 8.734, 19.305], [7.786, 7.542, 23.923], [1.096, 7.542, 22.395], [8.931, 9.292, 23.498], [2.536, 7.54, 23.921], [10.18, 9.301, 21.912], [10.179, 5.801, 21.912], [2.332, 0.692, 18.019], [1.361, 5.28, 15.606], [3.061, 10.4, 16.276], [1.929, 7.317, 18.167], [2.208, 5.79, 22.109], [5.416, 2.497, 16.284], [6.345, 7.542, 22.397], [6.325, 2.359, 18.263], [6.345, 0.541, 22.397], [4.285, 4.249, 15.829], [7.458, 5.791, 22.111], [10.227, 7.547, 23.868], [3.469, 7.675, 19.513], [3.681, 2.291, 23.499], [4.93, 2.298, 21.915], [4.976, 4.046, 23.87], [4.977, 0.543, 23.869], [4.929, 5.8, 21.914], [1.553, 7.057, 13.993], [6.574, 0.856, 16.059], [8.55, 9.412, 16.671], [6.017, 5.897, 15.824], [1.255, 9.393, 18.255], [2.789, 4.998, 13.019], [9.58, 5.947, 15.905], [1.766, 0.717, 14.263], [1.835, 2.683, 15.167], [7.717, 6.301, 14.655], [6.893, 7.542, 12.233], [4.722, 1.47, 14.247], [8.767, 7.308, 13.113], [3.821, 2.249, 17.555], [3.657, 3.793, 19.972], [7.454, 0.217, 18.078], [5.033, 8.655, 15.287], [0.992, 4.037, 13.385], [10.184, 5.708, 13.718], [6.367, 10.118, 14.366]]}, "structure_after_r2SCAN": {"cell_angstrom": [10.5, 10.5, 29.0], "elements": "O Si O Si O O O Si Si Si Si O O O O O O O Si O O O O O O O O Si Si O O O Si Si Si Si O O O O O Si O Si Si O O Si O O O Si Si Si O O Si O O O O O O O O O O Si Si O O Si O O O Hf Hf O O O O Hf Hf O O Hf O O O Hf Hf O Hf O O O O O O Hf Hf Hf O Hf Hf O O O O O O O O O Hf Hf Hf O O O O Hf Hf O O O Hf O O Hf O Hf Hf O Hf O O O O Hf O O O O Dy O O Dy O O Dy Dy O O O O Lu O O Dy O Lu O Dy", "tags": "00011100100010000111001100100010110000110000111000011111110011111011111012211122112222122111112111222211121111111112222122222211112121212212222211111111111111111111", "positions_angstrom": [[5.39, 8.342, 5.708], [2.246, 3.444, 5.792], [2.34, 6.485, 7.776], [0.746, 8.866, 10.985], [9.072, 5.418, 10.533], [6.269, 1.281, 12.121], [1.194, 2.421, 5.074], [0.856, 8.887, 6.29], [7.75, 4.665, 9.955], [4.861, 2.137, 6.406], [2.404, 6.354, 6.147], [0.125, 1.775, 7.399], [9.907, 9.313, 10.128], [1.341, 10.381, 5.853], [5.27, 7.155, 8.023], [6.27, 3.005, 6.418], [5.158, 4.375, 8.267], [4.431, 6.023, 11.677], [2.007, 1.25, 11.031], [10.257, 7.543, 14.973], [3.773, 2.955, 5.499], [7.704, 4.504, 8.302], [0.136, -0.336, 14.793], [4.863, 3.432, 12.4], [3.962, 6.274, 5.778], [1.108, 8.76, 7.888], [2.014, 8.186, 10.155], [6.443, 4.4, 7.271], [5.823, 9.786, 6.322], [7.312, 9.922, 5.733], [7.879, 0.54, 10.229], [1.628, 7.661, 5.552], [4.734, 1.807, 12.466], [7.001, 1.801, 10.731], [0.986, 2.712, 8.379], [5.941, 8.342, 8.879], [6.418, 5.698, 6.279], [5.719, 9.681, 7.95], [1.477, 10.244, 11.451], [0.315, 7.856, 12.137], [4.353, 1.982, 7.957], [0.433, 1.247, 5.896], [5.031, 0.62, 5.848], [8.786, 10.09, 6.285], [3.458, 8.465, 15.201], [5.168, 8.098, 10.261], [5.437, 5.389, 17.753], [1.553, 7.498, 8.789], [9.752, 8.802, 6.022], [9.444, 0.815, 5.434], [1.853, 4.984, 5.457], [3.805, 4.532, 11.778], [0.15, 5.175, 10.051], [5.709, 6.89, 11.228], [1.289, 1.995, 12.238], [3.615, 1.219, 11.395], [9.529, 9.01, 14.824], [3.617, 3.826, 10.247], [0.121, 3.906, 9.026], [8.699, 10.322, 7.901], [7.532, 8.472, 9.305], [6.616, 5.715, 10.468], [5.751, 2.268, 9.854], [0.309, 6.554, 9.208], [1.666, 1.749, 9.536], [2.088, 3.343, 7.391], [1.106, 4.892, 11.247], [8.53, 9.781, 9.408], [4.599, 3.118, 9.124], [7.842, 3.207, 10.73], [5.791, 8.657, 17.698], [5.295, 6.881, 6.422], [7.56, 5.816, 16.699], [7.588, 0.148, 23.391], [7.26, 8.898, 21.578], [4.126, 5.267, 19.249], [4.648, 8.862, 19.326], [5.802, 7.139, 19.811], [10.028, 0.153, 23.34], [4.731, 8.905, 21.382], [2.588, 7.254, 15.879], [2.313, 3.537, 16.361], [0.897, 3.648, 21.867], [2.337, 3.647, 23.393], [4.778, 7.153, 23.34], [8.733, 5.399, 22.967], [9.092, 0.381, 18.622], [7.588, 3.648, 23.395], [2.01, 1.898, 21.579], [10.256, 1.968, 19.122], [7.023, 7.046, 18.186], [1.091, 1.976, 17.612], [7.07, 3.926, 17.94], [0.852, 0.244, 19.726], [2.338, 0.148, 23.393], [6.684, 3.516, 15.876], [9.0, 3.373, 18.252], [5.933, 0.071, 19.71], [7.26, 1.9, 21.58], [3.482, 5.398, 22.968], [3.483, 8.897, 22.966], [6.147, 3.65, 21.868], [2.756, 8.66, 13.738], [9.89, 5.266, 19.266], [10.131, 9.111, 19.224], [2.01, 8.898, 21.578], [2.567, 5.123, 17.827], [7.952, 5.518, 19.172], [8.638, 8.911, 13.442], [0.58, 3.727, 19.797], [0.496, 7.126, 19.666], [6.023, 3.59, 19.702], [3.465, 0.021, 19.023], [-0.066, 5.972, 17.471], [4.702, 1.88, 19.214], [0.896, 0.149, 21.867], [8.734, 1.899, 22.968], [10.028, 3.654, 23.337], [9.982, 1.906, 21.383], [8.419, 8.36, 18.591], [7.588, 7.148, 23.392], [0.897, 7.149, 21.865], [8.733, 8.898, 22.967], [2.337, 7.147, 23.391], [9.981, 8.908, 21.381], [9.981, 5.407, 21.381], [2.162, 0.268, 17.584], [1.157, 4.821, 15.288], [3.094, 9.892, 15.956], [1.706, 6.944, 17.696], [2.01, 5.397, 21.578], [5.231, 2.078, 15.81], [6.147, 7.149, 21.867], [6.187, 1.959, 17.766], [6.146, 0.148, 21.866], [4.095, 3.871, 15.537], [7.26, 5.398, 21.581], [10.028, 7.154, 23.338], [3.284, 7.322, 18.997], [3.482, 1.898, 22.969], [4.732, 1.904, 21.384], [4.778, 3.653, 23.34], [4.778, 0.15, 23.339], [4.731, 5.407, 21.383], [1.496, 6.743, 13.706], [6.293, 0.386, 15.56], [8.308, 9.144, 15.894], [5.81, 5.502, 15.311], [1.052, 8.998, 17.748], [2.786, 4.797, 13.01], [9.397, 5.577, 15.476], [1.944, 0.379, 13.917], [1.702, 2.279, 14.908], [7.573, 6.038, 14.166], [6.556, 7.647, 12.34], [4.322, 1.291, 13.928], [8.679, 6.864, 12.562], [3.67, 1.807, 17.153], [3.498, 3.411, 19.451], [7.253, -0.151, 17.552], [4.989, 7.928, 15.037], [0.969, 3.765, 13.301], [10.055, 5.388, 13.362], [6.6, 9.212, 14.18]]}, "notes_on_the_results": {"known_limit": "Where our DFT code holds a lanthanide's 4f shell in the core, it uses pslibrary's PAW files with an added f projector. That projector was set by agreement with VASP, so a repeat in VASP isn't wholly independent. "}, "run_times": ["melt and quench of 2 cells with the learned potential PET-MAD, 64 runs (164 atoms): 1,991 to 6,834 s each on 4 vCPUs (AMD EPYC, Intel Xeon).", "r²SCAN relaxation in our DFT code, 128 runs (164 atoms): 151 to 884 s each on 16 vCPUs (AMD EPYC, Intel Xeon).", "HSE06 single point in our DFT code, 4 runs (164 atoms): 485 to 964 s each on 16 vCPUs (AMD EPYC, Intel Xeon)."]}